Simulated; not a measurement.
{"property": "capture of carriers at a defect's level", "host": "4H-SiC", "formula": "SiC", "space_group": "P6_3mc", "defect": "Cl on a site of C next to Ti on a site of Si", "symbol": "Cl_C–Ti_Si", "level": "(0/-1)", "lies_on": "the quasi-cubic site of C and the quasi-cubic site of Si", "series": ["Capture at the levels of Cl_C–Ti_Si in 4H-SiC", "Capture at the (0/-1) level of Cl_C in 4H-SiC, alone and with a neighbouring defect", "Capture at the (0/-1) level of Ti_Si in 4H-SiC, alone and with a neighbouring defect"], "method": "Every value is calculated by DFT, and not measured, in our plane-wave PAW DFT code. Each is under its method's name: the screened hybrid HSE06; DD-r²SCAN, which is r²SCAN with a share of 1/ε∞ = 0.151 of unscreened exact exchange; the middle-range hybrid HISS; or plain r²SCAN, whose gap is too narrow. The cell has 160 sites, on r²SCAN's lattice, with a shifted 2×2×2 k-mesh and smooth cutoffs centred on 390 eV (HSE06, DD-r²SCAN, HISS and r²SCAN). Each charge's start came from a search of many sites, shapes and spins in r²SCAN and HSE06, on an earlier build. HSE06 relaxed those starts. To find two states that a downhill path joins, one charge's structure is then given the other charge and relaxed. Each method relaxed both states at those spins, and followed each along the line through the minima, with closed shells kept unpolarised. Lower electronic states were searched for at both minima's structures, and not at the other points. The points take a looser SCF tolerance than the default, which moved a test's energy by under 0.2 meV. Where the carrier leaves its orbital on the defect, the difference of the two curves is extended as a straight line. Levels have Kumagai and Oba's correction (Phys. Rev. B 89, 195205), and count from that method's own band edges. The ions beyond the cell are added, as a second vibration that a point charge displaces, to the relaxation energies, Huang–Rhys factors, light, barriers and cross-sections. Cross-sections follow Alkauskas, Yan and Van de Walle (Phys. Rev. B 90, 075202), on each method's anharmonic curves. All take HSE06's electron–phonon coupling with the bands within 26 meV of the edge, uncorrected for the cell's charge, and a point charge's Sommerfeld factor at HSE06's harmonic mean mass. That analysis is by our own code. There is no spin–orbit coupling, dispersion term, vibrational entropy or narrowing of the gap by vibrations.", "lab_check": {"result": "This kind missed most of the marks that were set before it was compared with measurements. Only its levels passed. The figures are HSE06's, mostly for Si, Ge and GaN, and no gate oxide or silicon nitride was checked.", "levels": "Passed in HSE06 and DD-r²SCAN, and missed in the other two. 55 of 57 were found, and missed by 0.13 eV on average (10% of the gap), and by up to 0.67. DD-r²SCAN's missed by 0.13, HISS's by 0.18 and r²SCAN's by 0.28. Differences within a host missed by 0.14 eV, which is 90% of their mean size, though those over 0.2 eV had the right sign in 93% of pairs. The only three in oxides (Ga₂O₃ and ZnO) were all about 0.4 eV too shallow (34 to 71% of their depth). HSE06's gaps of GaN and AlN are 8% too narrow, and the other hybrids' 5 to 16% too wide. Oxides' gaps may be further off.", "relaxation_energies": "Missed. 20 were too large by 0.17 eV on average (53% of the measured mean), as an offset and not a factor, and the other hybrids' were larger still. In GaN about 0.07 eV of that comes from how the measured ones are defined. Changes within a host were good to 28%, and those over 0.1 eV had the right sign in 96% of pairs. Ten phonon energies were 37% too low, largely as they leave out the ions beyond the cell.", "light": "Missed. All 16 energies were too low, by 0.45 eV on average (17%; DD-r²SCAN's missed by 12% and HISS's by 11%) and by up to 1.3 in ZnO, though changes over 0.2 eV within a host all had the right sign. Ten widths in GaN were within 11% on average, but their order was unreliable.", "cross_sections": "Missed badly. 30 of 44 got a value. The 16 that release under three times their relaxation energy were off by a median factor of 10, and by up to 10⁵. The other 14 were off by a median factor of about 6,000, and by up to 10¹⁰ or more, nearly all too low, as were all 7 at attractive centres.", "barriers": "Missed. The cross-sections' own had a value for only 11, which missed by 0.02 eV on average, or as much as their size. Of the 16 classical barriers on the curves, 8 were under 0.1 eV, and the rest were 0.12 to 2.3 eV. So a high barrier or a small cross-section here doesn't show that the real capture is slow."}, "known_error": "A random sample, of 69 levels of 25 defects, was repeated in HSE06 in a cell about twice as large, at one k-point. In gaps over 2 eV the levels moved by 0.3% of the gap on average, the relaxation energies by 1.5% of their mean and the barriers by 5% of theirs. In narrower gaps those were 1.3%, 7% and 27%, the last mostly in a few cases. Cross-sections typically moved under twofold, but at worst by over 10⁵ (in Ge). By the later, fuller set of those repeats, about one in nine distances between the minima, and one in seven Huang–Rhys factors, moved by 10% or more. Searching 26 crossings in all coordinates changed their barriers by about 20% of their mean, and lowered 5 by over 0.1 eV. In a small cell, VASP's HSE06 repeated 172 sums of the two relaxation energies to 0.3% of their mean in the wider gaps, and to 0.5% in the narrower. In one more it ended in another electronic state, and was 55% higher. A barrier that rests on an extended curve is rough. Searching 61 defects again, with three times the random moves, found a lower state at 7 of their 183 stable charges (4%).", "definitions": "Q is the mass-weighted distance along the straight line from the higher charge's minimum (x = 0) to the lower's (x = 1). A charge's relaxation energy is its energy at the other's structure above its own minimum. Its phonon energy is from the cell's curvature along Q about that minimum, and its Huang–Rhys factor counts the phonons in its relaxation. A barrier on the curves is the least classical energy at which the two states meet, with the carrier at its band's edge. Tunnelling or a crossing off the line can make a real activation energy far lower, and a repulsive centre's field adds to it. Marcus's is (released − λ)²/4λ, for the mean relaxation energy λ, where the two are within twofold. A capture is inverted if it releases more than the final charge's relaxation energy. Light's energies are vertical ones, between the level and that band's edge. They're given where they lie in the gap and both charges keep the carrier on the defect, and don't show that it glows. A width is at half height, for a Gaussian. It takes one vibration along the line for all those in the cell, and so is narrower than they would give wherever soft and stiff ones both take part. A cross-section is for direct capture by many phonons alone, into one final structure, and is the coefficient over √(3kT/m), with the density-of-states mass. It leaves out capture through excited or hydrogen-like states, other vibrations, Auger capture and light, so a real one can be far larger. The carrier is taken to be in its band, though many oxides trap holes by themselves. A host's atom between the sites, with an empty site beside it, has sometimes just swung aside by about 1 Å, with its bonds whole. A small v is a vacancy.", "notes_with_values_in_HSE06_unless_they_name_another_method": ["Some of these results are doubtful; see the notes after them."], "band_gap_eV": {"HSE06": 3.14, "DD-r²SCAN": 3.5, "HISS": 3.68, "r²SCAN": 2.61}, "level_above_valence_band_eV": {"HSE06": 2.97, "DD-r²SCAN": 3.09, "HISS": 3.29, "r²SCAN": 2.53}, "distance_between_the_minima_u½Å": {"HSE06": 0.73, "DD-r²SCAN": 0.73, "HISS": 0.8, "r²SCAN": 0.67}, "longest_move_of_an_atom_Å": {"HSE06": 0.07, "DD-r²SCAN": 0.07, "HISS": 0.08, "r²SCAN": 0.07}, "part_of_each_relaxation_energy_from_ions_beyond_the_cell_eV": 0.09, "states": [{"charge": 0, "net_spin_μB": 1, "structure_in_HSE06": "One Cl lies on a 4-fold site of C, with 3 Si at 2.22 to 2.70 Å and 1 Ti at 2.40 Å. One Ti lies 0.65 Å from a 4-fold site of Si, with 4 C at 1.97 to 2.40 Å, 1 Cl at 2.40 Å and 1 Si at 2.64 Å. Those two atoms are 2.40 Å apart. Of the host's other atoms, these have drawn together: Si–Si from 3.08 to 2.45 Å and Si–Si from 3.08 to 2.42 Å.", "relaxation_energy_eV": {"HSE06": 0.34, "DD-r²SCAN": 0.35, "HISS": 0.39, "r²SCAN": 0.28}, "phonon_energy_meV": {"HSE06": 63, "DD-r²SCAN": 64, "HISS": 64, "r²SCAN": 62}, "Huang_Rhys_factor": {"HSE06": 4.7, "DD-r²SCAN": 4.7, "HISS": 5.5, "r²SCAN": 3.9}}, {"charge": -1, "net_spin_μB": 2, "structure_in_HSE06": "One Cl lies on a 4-fold site of C, with 3 Si at 2.21 to 2.68 Å and 1 Ti at 2.37 Å. One Ti lies 0.60 Å from a 4-fold site of Si, with 4 C at 2.05 to 2.48 Å and 1 Cl at 2.37 Å. Those two atoms are 2.37 Å apart. Of the host's other atoms, these have drawn together: Si–Si from 3.08 to 2.44 Å and Si–Si from 3.08 to 2.42 Å.", "relaxation_energy_eV": {"HSE06": 0.32, "DD-r²SCAN": 0.33, "HISS": 0.39, "r²SCAN": 0.26}, "phonon_energy_meV": {"HSE06": 60, "DD-r²SCAN": 62, "HISS": 62, "r²SCAN": 58}, "Huang_Rhys_factor": {"HSE06": 4.6, "DD-r²SCAN": 4.7, "HISS": 5.5, "r²SCAN": 3.7}}], "electron_capture": {"reaction": "Cl_C–Ti_Si(0) + e⁻ → Cl_C–Ti_Si(-1)", "centre": "neutral", "energy_released_eV": {"HSE06": 0.17, "DD-r²SCAN": 0.41, "HISS": 0.39, "r²SCAN": 0.08}, "barrier_rests_on_an_extended_curve_in": "DD-r²SCAN", "barrier_on_the_curves_eV": {"HSE06": 0.02, "DD-r²SCAN": 0.01, "HISS": 0.0, "r²SCAN": 0.03}, "Marcus's_barrier_eV": {"HSE06": 0.02, "DD-r²SCAN": 0.0, "HISS": 0.0, "r²SCAN": 0.03}, "emitted_light_eV": {"DD-r²SCAN": 0.08}, "absorbed_light_that_frees_the_carrier_eV": {"HSE06": 0.51, "DD-r²SCAN": 0.76, "HISS": 0.79, "r²SCAN": 0.36}, "no_cross_section": "No usable electron–phonon coupling was obtained."}, "hole_capture": {"reaction": "Cl_C–Ti_Si(-1) + h⁺ → Cl_C–Ti_Si(0)", "centre": "attractive", "energy_released_eV": {"HSE06": 2.97, "DD-r²SCAN": 3.09, "HISS": 3.29, "r²SCAN": 2.53}, "barrier_rests_on_an_extended_curve_in": "HSE06, DD-r²SCAN, HISS and r²SCAN", "barrier_on_the_curves_eV": {"HSE06": "over 2.5", "DD-r²SCAN": "over 2.5", "HISS": "over 2.5", "r²SCAN": "over 2.5"}, "Marcus's_barrier_eV": {"HSE06": "over 2.5", "DD-r²SCAN": "over 2.5", "HISS": "over 2.5", "r²SCAN": "over 2.5"}, "emitted_light_eV": {"HSE06": 2.63, "DD-r²SCAN": 2.74, "HISS": 2.89, "r²SCAN": 2.25}, "its_width_at_0_K_eV": {"HSE06": 0.38, "DD-r²SCAN": 0.39, "HISS": 0.41, "r²SCAN": 0.35}, "absorbed_light_that_frees_the_carrier_eV": {"DD-r²SCAN": 3.42, "HISS": 3.67}, "no_cross_section": "No usable electron–phonon coupling was obtained."}, "agreement_between_methods": {"the_level_lies": {"in the gap's upper half": "HSE06, DD-r²SCAN, HISS and r²SCAN"}, "the_lower_barrier_on_the_curves_is": {"the electron's": "HSE06, DD-r²SCAN, HISS and r²SCAN"}, "the_electron's_capture_is": {"not inverted": "HSE06 and r²SCAN", "inverted": "DD-r²SCAN and HISS"}, "the_hole's_capture_is": {"inverted": "HSE06, DD-r²SCAN, HISS and r²SCAN"}, "range_of_λ_among_the_hybrids_as_percent_of_its_mean": 18}, "atoms_in_HSE06": {"orbital_that_takes_the_carrier": "By Löwdin's projections at x = 0.5 and one k-point, which can make like atoms differ, it has 70% on Ti1 (mostly d), and 3% on the half of the atoms that is furthest from the defect.", "bonds_and_near_distances_that_change_most_Å_from_0_to_-1": ["C1–Ti1 1.966 → 2.056", "C4–Ti1 2.396 → 2.475", "Si4–C4 1.954 → 1.911", "Si3–C1 1.868 → 1.825", "Si3–Ti1 2.642 → 2.680", "Cl1–Ti1 2.404 → 2.370"], "columns": "atom | place at x = 0, in Å from the defect's middle | move to x = 1, in Å | moments at x = 0 and 1, in μB | Bader charges likewise", "nearest_atoms": ["Cl1 | 0.01 -0.02 1.20 | 0.01 -0.01 0.01 | 0.03 0.08 | -0.88 -0.93", "Ti1 | -0.01 0.02 -1.20 | 0.05 -0.04 0.04 | 0.71 1.20 | 1.67 1.47", "C1 | -1.73 0.98 -1.25 | -0.02 0.01 -0.02 | 0.00 0.04 | -2.68 -2.81", "C2 | 1.77 0.97 -1.26 | 0.04 0.04 -0.02 | 0.02 0.04 | -2.73 -2.81", "C3 | 0.03 -2.02 -1.27 | -0.01 -0.05 -0.02 | 0.03 0.04 | -2.73 -2.80", "Si1 | -1.76 -1.06 2.03 | 0.01 0.01 0.00 | 0.01 0.02 | 2.83 2.83", "Si2 | 0.03 2.05 2.04 | 0.00 -0.02 0.00 | 0.01 0.02 | 2.83 2.83", "C4 | 0.04 -0.03 -3.60 | -0.01 0.01 -0.04 | 0.02 0.05 | -2.80 -2.85", "Si3 | -1.60 0.91 -3.12 | 0.02 -0.01 0.03 | 0.01 0.05 | 2.83 2.85", "Si4 | 0.04 -0.03 -5.55 | 0.00 0.00 0.00 | 0.00 0.01 | 2.83 2.84"]}, "curves_in_HSE06": {"columns": "x | Q in u½Å | the cell's energy in eV above its own minimum, of Cl_C–Ti_Si(0) | of Cl_C–Ti_Si(-1). Brackets mark a point that the curve leaves out, as one charge's electrons are changing their state there or before it, and a dash one that wasn't obtained.", "points": ["-3.10 | -2.27 | 2.600 | –", "-2.29 | -1.68 | 1.405 | –", "-1.52 | -1.11 | 0.607 | –", "-0.75 | -0.55 | 0.144 | (0.581)", "0.00 | 0.00 | 0.000 | 0.231", "0.25 | 0.18 | 0.016 | 0.130", "0.50 | 0.37 | 0.062 | 0.058", "0.75 | 0.55 | 0.139 | 0.015", "1.00 | 0.73 | 0.246 | 0.000", "1.78 | 1.30 | (0.706) | 0.139", "2.61 | 1.91 | – | 0.596", "3.48 | 2.55 | – | 1.394", "4.40 | 3.23 | – | 2.593"]}, "host_crystal": {"primitive_cell_Å": ["3.0779 0.0000 0.0000", "-1.5390 2.6655 0.0000", "0.0000 0.0000 10.0772"], "supercell_matrix": [[0, 4, 0], [2, -1, -1], [-5, -2, 0]], "nearest_image_Å": 12.3, "means_over_directions_in_r²SCAN": {"optical_permittivity": 6.64, "static_permittivity": 10.0, "mean_longitudinal_optical_phonon_meV": 121}, "masses_of_one_band_and_valley_in_HSE06": {"electron": {"density_of_states": 0.35, "harmonic_mean": 0.34}, "hole": {"density_of_states": 1.6, "harmonic_mean": 0.68}}}, "notes_on_the_results": {"notes_with_values_in_HSE06_unless_they_name_another_method": ["In the search for starts Cl_C–Ti_Si(0) had another spin within 0.1 eV, so its spin is undecided.", "In r²SCAN the search's lowest Cl_C–Ti_Si(0) had a net spin of 3 μB, but that method's values here are at HSE06's spin.", "In the search for starts Cl_C–Ti_Si(-1) had another spin within 0.1 eV, so its spin is undecided."]}, "run_times": ["HSE06 relaxation and search for lower electronic states in our DFT code, 3 runs (160 atoms): 34 to 43 s each on one H100.", "HSE06 in our DFT code: both charges' relaxations, the points of both curves, and the searches for lower electronic states (160 atoms): 225 s on one H100.", "HSE06 relaxation of the perfect supercell, and band edges in the primitive cell, in our DFT code (160 atoms): 12 s on one H200.", "HSE06 electron–phonon couplings with the band edges in our DFT code (160 atoms): 76 s on one H100.", "DD-r²SCAN in our DFT code: both charges' relaxations, the points of both curves, and the searches for lower electronic states (160 atoms): 296 s on one H100.", "DD-r²SCAN relaxation of the perfect supercell, and band edges in the primitive cell, in our DFT code (160 atoms): 15 s on one H100.", "HISS in our DFT code: both charges' relaxations, the points of both curves, and the searches for lower electronic states (160 atoms): 312 s on one H100.", "HISS relaxation of the perfect supercell, and band edges in the primitive cell, in our DFT code (160 atoms): 33 s on one H200.", "r²SCAN in our DFT code: both charges' relaxations, the points of both curves, and the searches for lower electronic states (160 atoms): 1,579 s on 32 vCPUs (AMD EPYC 9755).", "r²SCAN relaxation of the perfect supercell, and band edges in the primitive cell, in our DFT code (160 atoms): 17 s on 32 vCPUs (AMD EPYC)."]}